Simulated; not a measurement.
{"formula": "RbK2AsCl6", "space_group": "R3", "property": "effective masses", "method": {"name": "r²SCAN+rVV10 without spin–orbit coupling or phonons, as the bare bands' conductivity masses, averaged over each edge's carriers at 300 K", "program": "The DFT code and BoltzTraP2 26.3.1", "known_error": "We have no test on bands as narrow as its holes', whose masses depend strongly on the functional, and whose real carriers often hop as small polarons, while in our tests the electrons' masses of 12 semiconductors were 8% off HSE06's."}, "notes": ["A carrier's mass is the harmonic mean over directions.", "The distance to the next band is the least at one k-point, among the states within 0.1 eV of the edge.", "Coordinates of k are in the reciprocal axes of the conventional cell.", "The remaining notes are on the crystal's structure and ground state.", "The gap of a halide in r²SCAN+rVV10 is typically 25 to 35% too narrow, by our tests."], "structure": {"cell": {"a": 7.599, "c": 18.85}, "sites": [["Rb", "3a", 0, 0, 0], ["K", "3a", 0, 0, 0.2107], ["K", "3a", 0, 0, 0.7251], ["As", "3a", 0, 0, 0.5111], ["Cl", "9b", 0.0177, 0.7496, 0.5901], ["Cl", "9b", 0.0739, 0.3662, 0.1045]], "relaxed_in": "r²SCAN+rVV10", "starting_structure": "a calculated one from the Alexandria database"}, "values": {"electron_mass_mₑ": 2.2, "electron_masses_by_direction_mₑ": {"in the ab plane": 2.4, "along c": 1.8}, "electron_density_of_states_mass_mₑ": 4.5, "effective_density_of_conduction_states_at_300_K_per_cm3": 2.4e+20, "conduction_bottom_at": "zone-boundary point k = (0.5, 0, 0.5)", "distance_to_the_next_conduction_band_eV": 0.07, "hole_mass_mₑ": 6.4, "hole_masses_by_direction_mₑ": {"in the ab plane": 6.8, "along c": 5.6}, "hole_density_of_states_mass_mₑ": 5.8, "effective_density_of_valence_states_at_300_K_per_cm3": 3.5e+20, "valence_top_at": "zone-boundary point k = (0, 0, 1.5)", "distance_to_the_next_valence_band_eV": 0.85}, "ground_state": {"method": "r²SCAN+rVV10", "program": "dft", "energy_above_hull_meV_per_atom": 69, "magnetic_order": "none"}, "run_times": {"this_property": ["r²SCAN+rVV10 single point with band energies (10 atoms, 3×3×3 k-mesh, bands at 40 k-points): 23 s on 4 vCPUs (Intel Xeon).", "r²SCAN+rVV10 single point with band energies, 4 runs (10 atoms, 3×3×3 k-mesh): from 23 s (bands at 287 k-points) to 39 s (bands at 320 k-points) on 16 vCPUs (Intel Xeon), summing to 2.0 min.", "BoltzTraP2, band interpolation and Boltzmann transport (10 atoms, 4 bands, 555 irreducible k-points): 5 s on 4 vCPUs (AMD EPYC).", "Together these used 33 vCPU-minutes."]}}